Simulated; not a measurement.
{"formula": "FeTiO3", "space_group": "R-3", "property": "relaxed structure and ground state", "method": {"name": "optB86b-vdW", "program": "VASP 6.6.1", "in_general": "The crystal is relaxed with density functional theory in VASP, a plane-wave PAW code, using optB86b-vdW, a nonlocal van der Waals functional, with spin. DFT starts from a learned potential's guess (PET-MAD or PET-OMat) where that lies near the starting structure, and from the starting structure too where the guess goes far. A few collinear magnetic orders are tried wherever a moment survives, and the relaxation keeps the starting symmetry unless such an order lowers it. All this is at 0 K, for perfectly ordered crystals, without zero-point energy, spin–orbit coupling or a Hubbard U. VASP gives the energies, forces and stresses, and our own optimiser moves the atoms and the cell, with the stress corrected for the finite cutoff.", "caveats": ["This functional's exchange is a GGA's, which makes a magnetic insulator's gap far too narrow, or closes it. In our test rev-vdW-DF2 gave NiCl₂ 1.0 eV, where HSE06 gave 4.2.", "The ground state's runs didn't search the filling of the open d or f shell, so a state of lower energy, perhaps with a gap, may have been missed."]}, "notes": ["This functional's exchange is a GGA's, which makes a magnetic insulator's gap far too narrow, or closes it. In our test rev-vdW-DF2 gave NiCl₂ 1.0 eV, where HSE06 gave 4.2."], "values": {"volume_Å3_per_atom": 10.27, "density_g_per_cm3": 4.9, "band_gap_eV": 0.0, "magnetic_order": "ferromagnetic", "net_spin_moment_μB_per_formula_unit": 4.0, "largest_atomic_spin_moment_μB": 3.35}, "structure": {"cell": {"a": 5.052, "c": 13.943}, "sites": [["Fe", "6c", 0, 0, 0.1485], ["Ti", "6c", 0, 0, 0.3519], ["O", "18f", 0.0165, 0.3641, 0.9201]], "relaxed_in": "optB86b-vdW", "starting_structure": "a measured one from the Crystallography Open Database", "before_relaxation": {"space_group": "R-3", "cell": {"a": 5.088, "c": 14.091}, "sites": [["Fe", "6c", 0, 0, 0.1446], ["Ti", "6c", 0, 0, 0.3536], ["O", "18f", 0.0162, 0.373, 0.9217]]}}, "measured": ["Measured at an unlisted temperature: a = 5.088 Å and c = 14.091 Å (Yamanaka et al., Physics and Chemistry of Minerals, 2007; COD 9010912). The relaxed volume is 2.5% smaller. In the measured cell, the relaxed fractional coordinates put every atom within 0.06 Å of its measured place."], "notes_on_the_results": {"notes": ["Relaxed FeTiO₃: space group R-3, 10 atoms in the primitive cell, 10.27 Å³ per atom, 4.90 g/cm³", "Neighbours: Fe has 6 O (3 at 2.04 and 3 at 2.14 Å) [FeO₆ octahedron, angles 79 to 100°]. Ti has 6 O (3 at 1.90 and 3 at 2.08 Å) [TiO₆ octahedron, angles 81 to 101°]. O has 2 Ti at 1.90 and 2.08 Å and 2 Fe at 2.04 and 2.14 Å. The shortest Fe–Ti distance is 2.84 Å, Fe–Fe 2.96 Å and Ti–Ti 2.96 Å.", "Elemental Fe couldn't be calculated in optB86b-vdW, so there is no formation energy.", "Magnetism: ferromagnetic, with a net moment of 4.00 μB per formula unit (μ₀M = 0.908 T). The moments within atomic spheres, whose radii are about 0.4 of each atom's shortest bond and so grow with it, are Fe 3.35, O 0.10 μB.", "This is the lowest state found from 14 collinear starts. On the structure relaxed from parallel spins, rougher runs with fewer k-points give the states these energies in meV per Fe, by the share of Fe–Fe pairs that are opposed: parallel, 0; none at 2.96 Å and half at 4.14 Å, +17.1; none at 2.96 Å and all at 4.14 Å, +37; 1/3 at 2.96 Å and all at 4.14 Å, +60; all at 2.96 Å and all at 4.14 Å, +226. With each relaxed and with the full k-points, the best other state of short period (1/3 at 2.96 Å and none at 4.14 Å) lies 28 meV per Fe higher. An order that turns over less often, as with two layers up and two down, or unevenly, as with one spin in four, lies closer to parallel spins, at +15.1 meV per Fe with the full k-points, but isn't counted as the best other state. The list leaves out further states, from +60 up.", "The Fe ions lie on a symmetry axis with their d level partly filled. Uniform strains that split it led to no clearly lower state, but no run started from a Jahn–Teller distortion that alternates from ion to ion. So optB86b-vdW could have missed a gap that needs such a distortion, or an order of the orbitals or charges.", "Band gap (optB86b-vdW): none, so it is a metal. The density of states at the Fermi level, averaged over about 0.1 eV, is 0.45 per eV per atom. Its spin polarisation is 100%, in favour of the minority spin. It is a half-metal: the majority spin has a gap of 1.78 eV, with the Fermi level 0.94 eV above the gap's lower edge."]}, "run_times": {"this_calculation": ["VASP, optB86b-vdW single point, 14 runs (10 atoms): from 52 s (5×5×5 k-mesh, light settings) to 8.1 min (98 k-points, spin-polarised, light settings) on 16 vCPUs, summing to 36 min.", "VASP, optB86b-vdW single point, 10 runs (spin-polarised): from 1.7 min (20 atoms, 75 k-points, light settings) to 27 min (40 atoms, 128 k-points) on 32 vCPUs, summing to 80 min.", "The learned potential PET-OMat, finite-difference Hessian to precondition DFT's relaxation, 6 runs: from 8 s (10 atoms) to 11 s (40 atoms) on 4 vCPUs (AMD EPYC), summing to 56 s.", "VASP, optB86b-vdW relaxation, 3 runs (10 atoms): from 5.4 min (100 k-points, 3 steps) to 10 min (6×6×6 k-mesh, 8 steps) on 16 vCPUs (AMD EPYC), summing to 26 min.", "VASP, optB86b-vdW relaxation, 3 runs (spin-polarised): from 20 min (20 atoms, 256 k-points, 4 steps) to 42 min (40 atoms, 64 k-points, 4 steps) on 32 vCPUs, summing to 94 min.", "VASP, optB86b-vdW single point with band energies (10 atoms, 8×8×8 k-mesh, bands at 307 k-points, spin-polarised): 12 min on 16 vCPUs (Intel Xeon).", "Together these used 113 vCPU-hours."]}}